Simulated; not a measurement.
{"formula": "Mg3VO4", "space_group": "Pm-3m", "property": "band gap and magnetic moments under pressure", "method": {"name": "r²SCAN+U (U = 1 eV on V), from cells of slightly less and more volume with the shape and atoms relaxed, at 0 K", "program": "dft", "known_error": "In our tests of r²SCAN on nine mostly stiff crystals without moments, the gap's dE/d ln V was on average 1.0 eV from the measured one and its dE/dP 7 meV per GPa, though a soft crystal's error per GPa can be many times that, and those tests say nothing of a magnet's slopes."}, "notes": ["The remaining notes are on the crystal's structure and ground state.", "In our tests on oxides, the gap in r²SCAN with a U missed measured ones by 0.5 eV on average, and was about as often too wide as too narrow.", "r²SCAN+U can choose the wrong magnetic order, or give one to a crystal that really has none."], "caution": "The crystal's structure or ground state is in some doubt; see the notes after the results.", "structure": {"cell": {"a": 4.243}, "sites": [["Mg", "3c", 0, 0.5, 0.5], ["V", "1a", 0, 0, 0], ["O", "1b", 0.5, 0.5, 0.5], ["O", "3d", 0.5, 0, 0]], "relaxed_in": "r²SCAN+U (U = 1 eV on V)", "starting_structure": "a calculated one from the Alexandria database"}, "values": {"gap_slope_with_pressure_meV_per_GPa": 33.5, "gap_slope_with_log_volume_eV": -5.75, "least_direct_gap_slope_with_log_volume_eV": -7.12, "log_moment_slope_with_log_volume": 0.16, "hydrostatic_bulk_modulus_GPa": 172}, "ground_state": {"method": "r²SCAN+U", "program": "dft", "energy_above_hull_meV_per_atom": 18, "band_gap_eV": 2.16, "magnetic_order": "antiferromagnetic"}, "notes_on_the_results": {"notes": ["With 2% less and more volume (steps of 0.02 in ln V), and the shape and atoms relaxed, in the same magnetic order, the pressure changes by +3.57 and −3.29 GPa, which is a bulk modulus of 172 GPa.", "The r²SCAN+U gap changes by +117 meV when squeezed and by −112 meV when stretched, so dE/d ln V is −5.75 eV and dE/dP is 33.5 meV per GPa.", "The least direct gap changes by +146 meV when squeezed and by −139 meV when stretched, so its dE/d ln V is −7.12 eV and its dE/dP is 41.5 meV per GPa.", "The integral of the spin density's size, which is 0.37 μB per atom, changes by −0.33% when squeezed and by +0.31% when stretched, so d ln m/d ln V is 0.16.", "The remaining notes are on the crystal's structure and ground state.", "Another structure of this formula, one from OQMD in space group P2/c, lies 14 meV per atom below the crystal.", "The lowest calculated mixture of competing phases rests on the fitted energy of V, with which that metal's compounds are usually off by 0.1 eV for each of its atoms, and seldom by over 0.3. Alloys and other metal-rich compounds of V are left out in r²SCAN+U, and one of them might lower the mixture."]}, "run_times": {"this_property": ["r²SCAN+U relaxation in a fixed cell, 3 runs (16 atoms, 6×6×6 k-mesh, spin-polarised, 1 step): 6 to 7 s each on 16 vCPUs (AMD EPYC), summing to 19 s.", "r²SCAN+U single point with band energies, 3 runs (16 atoms, 6×6×6 k-mesh, spin-polarised): from 9 s (bands at 23 k-points) to 11 s (bands at 22 k-points) on 4 vCPUs (AMD EPYC), summing to 29 s.", "Together these used 7.0 vCPU-minutes."]}}